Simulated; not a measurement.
{"formula": "Pt8SiB2", "space_group": "C2/m", "property": "orbital make-up of the electronic states", "method": {"name": "r²SCAN, with Löwdin's projections of the states", "program": "our DFT code", "known_error": "In our tests on 61 crystals, our DFT code and VASP agreed within 0.05 eV on a centre and 1 point on a share nine times in ten, but another choice of orbitals often changes a share by 10 to 60% of itself, and typically moves a centre by 0.1 eV, or by 0.3 for an early metal's d and 0.7 for a metal's p."}, "notes": ["Our DFT code projects the states on free atoms' orbitals, made orthogonal by Löwdin's method, and our own script averages over energy, so counts and shares are approximate.", "A shell's centre is the mean energy of the middle 80% of its filled states, over all its element's atoms, and its marks are the means around their 10% and 90% points. Its count includes its share of the bonds, so a formally empty shell has one too.", "Energies are from the Fermi level, and states are counted down to −12 eV, or −17 for Si 3p and B 2p. A shell may have gaps between its marks, so its centre is a mean and needn't be a level. Weight in a distant band can pull a mark far out, and the centre too.", "Densities of states are of both spins, and are converged to about 5%, except beside narrow peaks and in dips. Those at the Fermi level are averaged over about 0.1 eV, so beside a steep edge they take in its tail.", "The rest of the states lies in shells that aren't named, such as most elements' outer s, or in no orbital, as between the atoms. Most metals' empty p shells aren't projected on, so their neighbours' counts and shares take in part of that weight.", "These states are calculated without spin–orbit coupling, which would split Pt 5d."], "values": {"filled_shells": {"Pt 5d": {"electrons_per_atom": 8.9, "centre_eV": -3.72, "lower_mark_eV": -6.5, "upper_mark_eV": -1.3}, "Si 3p": {"electrons_per_atom": 2.7, "centre_eV": -5.5, "lower_mark_eV": -7.6, "upper_mark_eV": -1.8}, "B 2p": {"electrons_per_atom": 2.5, "centre_eV": -5.67, "lower_mark_eV": -7.8, "upper_mark_eV": -1.9}}, "states_at_the_fermi_level_per_eV_per_atom": 0.34, "mean_states_per_eV_per_atom_in_ranges_from_the_fermi_level": {"−1.5 to 0 eV": 0.68, "−0.3 to 0 eV": 0.38, "0 to 0.3 eV": 0.37, "0 to 1.5 eV": 0.3}, "shares_at_the_fermi_level_percent": {"Pt 5d": 67, "B 2p": 7, "Si 3p": 4, "the rest": 22}, "states_at_the_fermi_level_per_eV_per_atom_of_its_element": {"Pt 5d": 0.31, "Si 3p": 0.16, "B 2p": 0.12}}, "structure": {"cell": {"a": 15.052, "b": 3.496, "c": 5.961, "beta": 94.26}, "sites": [["Pt", "4i", 0.0646, 0, 0.6561], ["Pt", "4i", 0.1808, 0, 0.0315], ["Pt", "4i", 0.3032, 0, 0.3976], ["Pt", "4i", 0.4312, 0, 0.7611], ["Si", "2a", 0, 0, 0], ["B", "4i", 0.2807, 0, 0.7522]], "relaxed_in": "r²SCAN", "starting_structure": "a calculated one from the Alexandria database"}, "ground_state": {"method": "r²SCAN", "program": "our DFT code", "energy_above_hull_meV_per_atom": 74, "magnetic_order": "none"}, "notes_on_the_results": {"notes": ["Within 1.5 eV of the Fermi level the density of states, per eV and atom and averaged over about 0.1 eV, is highest (1.12) at the lower end of that range. Within 1.5 eV of the Fermi level it is lowest (0.24) at +0.95 eV."]}, "run_times": {"this_property": ["Our DFT code, r²SCAN single point with density of states (11 atoms, 600 k-points, 3,971-point k-mesh for the density of states): 78 s on 16 vCPUs (AMD EPYC)."]}}